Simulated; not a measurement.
{"fragment": "CHC", "formula": "C2H", "face": "CoSi₂(110)", "about": "Part of a network of reactions for the thermal atomic layer deposition of CoSi2 on itself. The slab was cut from the crystal at rev-vdW-DF2's lattice (a = 5.349 Å), and is 7.6 Å thick, with its lowest 60% of atoms held and Co and Si outermost. In rev-vdW-DF2 its surface energy is 16% above that of the lowest face that was tried, (111), at chemical potentials midway between those of the film's equilibria with its two neighbouring solids. In rev-vdW-DF2's tests of this slab with Cl, CO and an adatom, a finer k-mesh than the energies' moved an energy of adsorption by up to 0.03 eV (1.8%), a wider cell (where the site was the same) by 0.02 eV (1.3%), and more held layers by 0.03 eV (1.8%), where the percentages are of those energies' mean size.", "method": "Plane-wave PAW DFT. rev-vdW-DF2 made the structures and vibrations, from starts that learned potentials proposed, and r²SCAN+rVV10, optB88-vdW and RPBE are single points on those structures. optB88-vdW is close kin to rev-vdW-DF2, so their agreement shows little, and RPBE has no dispersion, so it binds large fragments too weakly. A star marks what is adsorbed. Each fragment is alone in its cell on a clean face, where a film that grows is crowded and rough. Energies are electronic, with no zero-point energy unless they say so. The slab is Co30Si60, with its lowest 54 atoms held, in a cell of 1.21 nm² by 22.5 Å, with a dipole correction. Its k-mesh is 2×2 shifted for structures and 3×3 shifted for energies, which are extrapolated from a Gaussian smearing of 0.2 eV. Each energy had a search for lower electronic states. rev-vdW-DF2's also tested for a magnet, and the other methods have spin only where it found one. Free molecules and solids were relaxed in rev-vdW-DF2 too, in cells and meshes of their own, and each method has one cutoff for them and the slab. Atoms count as bonded within 1.22 times the sum of their covalent radii plus 0.1 Å, and hollows of different stacking aren't told apart. Wavenumbers are with the slab held still, so by the reduced mass the stretch of a bond to one of its atoms is too low, by up to about half where that atom is much the lighter.", "search": "The learned potential PET-MAD relaxed 40 starts, which were made by docking it at random sites. It then tried 16 changes to the lowest. Another learned potential relaxed 96 more starts. DFT relaxed 4 of the proposed structures.", "known_errors": ["Against 9 binding energies of H, O and small molecules on Ru, Rh and Ir, derived from measurements, the mean absolute error was 0.33 eV (29% of the mean size) in rev-vdW-DF2, 0.49 (43%) in r²SCAN+rVV10, 0.33 (29%) in optB88-vdW and 0.29 (25%) in RPBE. In rev-vdW-DF2, all of them were too strong. RPBE's error is mostly that of NH₃ and two alkanes, which it binds too weakly or not at all. In rev-vdW-DF2, 7 differences between them of over 0.2 eV (0.61 on average) were 25% off, and 100% had the right sign. So rev-vdW-DF2 missed our pass mark (0.2 eV and 25%, with differences under 50% off and 85% right in sign). Trends between faces are barely tested. No measured case had a halogen, a precursor or a large ligand, or was on Mo or a compound.", "A random 75 early fragments were searched again, about three times as hard and from another seed. In rev-vdW-DF2 that found a state over 0.1 eV lower (3% of a mean formation energy) in 6 of them, by at most 0.8 eV. The larger ones among them had had about 50 to 65 starts on PET-MAD, where later ones have 112."], "formation_energy_eV": {"reaction": "2 CH4(g) → CHC* + 3.5 H2(g)", "rev-vdW-DF2": 3.12, "r²SCAN+rVV10": 3.26, "optB88-vdW": 3.13, "RPBE": 3.74, "range": "0.62 eV, 19% of their mean size (0.14 eV without RPBE)", "signs": "agree"}, "in_rev-vdW-DF2": {"bonded": "C to 1 Co and 1 Si (×2)", "bonds_to_the_slab_Å": {"C1–Si(s)": [1.8], "C1–Co(s)": [1.91], "C2–Si(s)": [1.95], "C2–Co(s)": [2.14]}, "own_bonds_Å": {"C1–C2": 1.34, "C2–H3": 1.1}, "bader_charge_e": -1.5, "bader_charges_e": {"C1": -0.97, "C2": -0.63, "H3": 0.1}, "work_function_eV": {"clean": 5.09, "with_it": 4.89}, "d_band_centre_of_the_bonded_atoms_when_clean_eV": -1.17, "largest_move_of_a_slab_atom_Å": 0.15, "wavenumbers_cm-1": "190 324 401 468 539 706 1000 1458 3021", "poses_and_their_eV_above_it_on_the_structures_mesh": [["C to 1 Co and 1 Si (×2)", 0.0], ["C to 1 Co and 1 Si; C to 2 Si", 0.34], ["C to 1 Co and 2 Si; C to 1 Co and 1 Si", 0.35]], "structure_Å": "C1 0.00 0.00 1.12; C2 0.48 -1.19 1.50; H3 0.66 -1.52 2.53; Co(s) 1.58 -0.06 0.05; Si(s) -0.41 1.40 0.06; Si(s) 0.97 -2.37 0.03"}, "run_times": ["a search for a fragment's poses with the learned potential PET-MAD (93 atoms): 199 s on 16 vCPUs (AMD EPYC).", "relaxations with a learned potential, and not DFT (93 atoms): 13 s on one shared H100.", "rev-vdW-DF2 relaxation of a slab, 5 runs (90 to 93 atoms): 25 to 486 s each on 16 vCPUs (AMD EPYC, Intel Xeon).", "rev-vdW-DF2 single point on a slab, with a search for lower electronic states, 3 runs (90 to 93 atoms): 28 to 221 s each on 16 vCPUs (AMD EPYC).", "r²SCAN+rVV10 single point on a slab, with a search for lower electronic states, 2 runs (90 to 93 atoms): 234 to 342 s each on 16 vCPUs (Intel Xeon).", "optB88-vdW single point on a slab, with a search for lower electronic states, 2 runs (90 to 93 atoms): 46 to 178 s each on 16 vCPUs (Intel Xeon).", "RPBE single point on a slab, with a search for lower electronic states, 2 runs (90 to 93 atoms): 37 to 50 s each on 16 vCPUs (Intel Xeon).", "rev-vdW-DF2 force constants of an adsorbate by finite differences in the DFT code (93 atoms): 834 s on 16 vCPUs (Intel Xeon)."]}